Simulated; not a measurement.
{"formula": "ZnAl2O4", "space_group": "Fd-3m", "property": "Seebeck coefficient against doping and temperature", "of": {"carriers": "holes"}, "method": {"name": "Boltzmann equation at a constant relaxation time, on r²SCAN's bands with spin–orbit coupling", "program": "The DFT code and BoltzTraP2 26.3.1", "known_error": "In our only tests with gaps over 1 eV in r²SCAN, on three oxides and TiCoSb, whose gaps reach 2.2 eV, it fell short of all 14 measured coefficients, typically by a third."}, "notes": ["BoltzTraP2 interpolated the bands from 81 k-points that symmetry leaves distinct, and misses further points near the edges by about 1 meV.", "Each mass is that of one parabolic band with as many holes and the same conductivity or Seebeck coefficient.", "While one sign of carrier conducts, the coefficient depends on how the relaxation time changes with energy, and not on its length. The second set of values has scattering in proportion to the density of states, which in doped crystals missed measurements by more, nearly always falling short, and sometimes had the wrong sign.", "Doping only moves the Fermi level in the static crystal's bands, which is crude at 10²¹ per cm³. Phonon drag and polarons are left out, and whether the crystal can be so doped or so heated isn't calculated.", "The remaining notes are on the crystal's structure and ground state.", "The gap in r²SCAN is typically 20 to 30% too narrow, by our tests."], "caution": "Some of these results are doubtful; see the notes after them.", "structure": {"origin_choice": 2, "cell": {"a": 8.079}, "sites": [["Zn", "8a", 0.125, 0.125, 0.125], ["Al", "16d", 0.5, 0.5, 0.5], ["O", "32e", 0.2641, 0.2641, 0.2641]], "relaxed_in": "r²SCAN", "starting_structure": "a measured one from the Crystallography Open Database"}, "values": {"net_doping_per_cm3": [1e+18, 1e+19, 1e+20, 1e+21], "seebeck_coefficient_microvolt_per_K": {"300 K": [730, 532, 334, 147], "600 K": [804, 606, 408, 213], "900 K": [843, 644, 446, 249]}, "seebeck_coefficient_with_scattering_by_density_of_states_microvolt_per_K": {"300 K": [702, 504, 307, 123], "600 K": [774, 576, 378, 183], "900 K": [811, 613, 414, 218]}, "conductivity_over_relaxation_time_1e18_per_ohm_m_s": {"300 K": [0.016, 0.16, 1.6, 15], "600 K": [0.015, 0.15, 1.5, 15], "900 K": [0.014, 0.14, 1.4, 13]}, "fermi_level_below_the_valence_band_top_eV": {"300 K": [-0.16, -0.1, -0.04, 0.04], "600 K": [-0.37, -0.25, -0.13, 0.0], "900 K": [-0.6, -0.42, -0.24, -0.05]}, "conductivity_mass_in_electron_masses": {"300 K": [1.8, 1.8, 1.8, 1.8], "600 K": [1.9, 1.9, 1.9, 1.9], "900 K": [2.1, 2.1, 2.1, 2.1]}, "seebeck_mass_in_electron_masses": {"300 K": [6.2, 6.2, 6.2, 5.9], "600 K": [5.6, 5.6, 5.5, 5.4], "900 K": [5.0, 5.0, 5.0, 4.8]}, "highest_power_factor_over_relaxation_time_1e10_W_per_m_K2_s": {"300 K": 33, "600 K": 66, "900 K": 82}, "doping_at_that_power_factor_per_cm3": {"300 K": 9e+20, "600 K": 1e+21, "900 K": 1e+21}, "seebeck_coefficient_at_that_power_factor_microvolt_per_K": {"300 K": 152, "600 K": 213, "900 K": 249}, "gap_of_these_bands_eV": 4.77}, "ground_state": {"method": "r²SCAN", "program": "dft", "energy_above_hull_meV_per_atom": 0, "magnetic_order": "none"}, "notes_on_the_results": {"notes": ["The bands have a gap of 4.77 eV, against a gap of 4.77 eV without spin–orbit coupling.", "Within 0.3 eV of their top, the valence bands have maxima at Γ (one valley, shared by 3 bands).", "The highest power factor is sought among the dopings of 10¹⁷ to 10²¹ per cm³ that give the coefficient the carriers' own sign, and leave the Fermi level within 0.5 eV of the gap. At 600 and 900 K it is still rising at one of those limits."]}, "run_times": {"this_property": ["r²SCAN+SOC single point with band energies, 3 runs (14 atoms, 4×4×4 k-mesh): from 10 s (bands at 20 k-points) to 24 s (bands at 60 k-points) on 16 vCPUs, summing to 52 s.", "BoltzTraP2, band interpolation and Boltzmann transport (14 atoms, 10 bands, 81 irreducible k-points): 9 s on 4 vCPUs (Intel Xeon).", "BoltzTraP2, band interpolation and search for valleys (14 atoms, 10 bands, 81 irreducible k-points): 4 s on 4 vCPUs (Intel Xeon).", "Together these used 15 vCPU-minutes."]}}